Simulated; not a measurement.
{"formula": "SrCF", "space_group": "C2/m", "property": "infrared spectrum", "method": {"name": "r²SCAN, from the harmonic vibrations at Γ and the Born charges", "program": "dft", "known_error": "In our tests of r²SCAN on 200 measured infrared and Raman lines of 41 crystals, half of the frequencies were within 1.6% and nine in ten within 7%, soft ones worst, but no intensity was compared with a measurement."}, "notes": ["By symmetry, the optical modes are 6Ag + 3Bg, seen in Raman spectra alone; and 2Au + 4Bu, seen in infrared spectra alone.", "Only a few kinds of bond are examined in naming a mode's motion, so it may also stretch others.", "The lines are at their harmonic, transverse frequencies. Stability away from Γ wasn't calculated. Intensities are areas, averaged over directions and for a mole of the formula as it's written. A relative one has the largest as 100, and is null where symmetry forbids the line. Brackets give the direction of the field that is absorbed. Only the main shares of the kinetic energy are given.", "The remaining notes are on the crystal's structure and ground state.", "The gap in r²SCAN is typically 20 to 30% too narrow, by our tests."], "caution": "Some of these results are doubtful; see the notes after them.", "values": {"infrared_active_lines": 6, "strongest_line_cm-1": 224, "its_intensity_km_per_mol": 233, "total_intensity_km_per_mol": 719, "highest_polar_longitudinal_frequency_cm-1": 374, "lines": [{"frequency_cm-1": 79, "symmetry": "Bg", "relative_intensity": null, "raman_active": true, "kinetic_energy": "Sr 86%"}, {"frequency_cm-1": 96, "symmetry": "Ag", "relative_intensity": null, "raman_active": true, "kinetic_energy": "Sr 90%"}, {"frequency_cm-1": 170, "symmetry": "Ag", "relative_intensity": null, "raman_active": true, "kinetic_energy": "Sr 84%"}, {"frequency_cm-1": 203, "symmetry": "Bu (⊥ b)", "relative_intensity": 57, "raman_active": false, "kinetic_energy": "F 81%, Sr 19%"}, {"frequency_cm-1": 215, "symmetry": "Au (∥ b)", "relative_intensity": 87, "raman_active": false, "kinetic_energy": "F 66%, Sr 24%"}, {"frequency_cm-1": 224, "symmetry": "Bu (⊥ b)", "relative_intensity": 100, "raman_active": false, "kinetic_energy": "C 44%, F 31%, Sr 24%"}, {"frequency_cm-1": 231, "symmetry": "Bg", "relative_intensity": null, "raman_active": true, "kinetic_energy": "F 45%, C 40%"}, {"frequency_cm-1": 239, "symmetry": "Ag", "relative_intensity": null, "raman_active": true, "kinetic_energy": "F 94%"}, {"frequency_cm-1": 252, "symmetry": "Au (∥ b)", "relative_intensity": 16, "raman_active": false, "kinetic_energy": "C 80%, F 18%", "motion": "shifts C₂ groups"}, {"frequency_cm-1": 257, "symmetry": "Bu (⊥ b)", "relative_intensity": 48, "raman_active": false, "kinetic_energy": "C 80%", "motion": "shifts C₂ groups"}, {"frequency_cm-1": 275, "symmetry": "Ag", "relative_intensity": null, "raman_active": true, "kinetic_energy": "C 70%, F 17%", "motion": "turns C₂ groups"}, {"frequency_cm-1": 281, "symmetry": "Bg", "relative_intensity": null, "raman_active": true, "kinetic_energy": "C 52%, F 48%"}, {"frequency_cm-1": 284, "symmetry": "Ag", "relative_intensity": null, "raman_active": true, "kinetic_energy": "F 83%"}, {"frequency_cm-1": 313, "symmetry": "Bu (⊥ b)", "relative_intensity": 2, "raman_active": false, "kinetic_energy": "C 55%, F 45%"}, {"frequency_cm-1": 1930, "symmetry": "Ag", "relative_intensity": null, "raman_active": true, "kinetic_energy": "C 100%", "motion": "stretches C–C"}]}, "structure": {"cell": {"a": 7.198, "b": 4.097, "c": 7.235, "beta": 95.52}, "sites": [["Sr", "4i", 0.1469, 0, 0.2676], ["C", "4i", 0.453, 0, 0.0682], ["F", "4i", 0.1775, 0, 0.613]], "relaxed_in": "r²SCAN", "starting_structure": "a calculated one from the Alexandria database"}, "ground_state": {"method": "r²SCAN", "program": "dft", "energy_above_hull_meV_per_atom": 16, "magnetic_order": "none"}, "notes_on_the_results": {"notes": ["The second strongest line, at 215 cm⁻¹, is 87% as strong as the strongest, so a small error could make them change places.", "The Born charges, as means over directions and each element's atoms, are 2.36 for Sr, −1.03 for C and −1.33 for F."]}, "run_times": {"this_property": ["r²SCAN DFPT Γ-point phonons, permittivity and Born charges with their ground state (6 atoms, 96 k-points, further k-points of its own for the field's response): 11 s on 16 vCPUs (AMD EPYC)."]}}